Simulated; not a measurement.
{"formula": "Cu2ZrS3", "space_group": "C2/m", "property": "refractive index and optical absorption", "method": {"name": "r²SCAN by independent particles, moved to HSE06's gap, without excitons, local fields, phonons or spin–orbit coupling", "program": "dft", "known_error": "In our tests on 54 crystals with direct gaps over 1.2 eV, it missed the refractive index measured below the gap by 3% on average, while Abbe numbers were about a quarter too high, and absorption near the edge was often only half the measured."}, "notes": ["The onsets share the error of HSE06's gap. In our tests on nine compounds of Cu with an early transition metal, HSE06 was usually too wide, by 0.3 eV on average, and in two such oxides of Ag it was within 0.25.", "Coordinates of k are in the reciprocal axes of the conventional cell.", "The remaining notes are on the crystal's structure and ground state.", "r²SCAN puts Cu's and Ag's filled d levels too high, so such a compound's gap is typically 0.6 to 1.1 eV too narrow, and can close."], "caution": "Some of these results are doubtful; see the notes after them.", "values": {"refractive_index_at_long_wavelengths": 2.93, "electronic_permittivity": 8.61, "refractive_index_at_589_nm": 3.46, "refractive_index_at_589_nm_by_polarisation": {"at 31° from a": 3.28, "along b": 3.42, "at 37° from c": 3.66}, "birefringence_at_long_wavelengths": 0.126, "birefringence_at_589_nm": 0.379, "abbe_number": null, "onset_of_direct_absorption_at_1_per_μm_eV": 1.77, "onset_above_band_gap_eV": 0.37, "onset_of_direct_absorption_at_10_per_μm_eV": 2.28, "direct_absorption_at_589_nm_per_μm": 6.9, "efficiency_of_an_ideal_solar_cell_0.5_μm_thick_by_direct_absorption_percent": 21.4}, "structure": {"cell": {"a": 18.427, "b": 3.754, "c": 6.569, "beta": 95.94}, "sites": [["Cu", "4i", 0.043, 0, 0.1742], ["Cu", "4i", 0.2959, 0, 0.5403], ["Zr", "4i", 0.3507, 0, 0.9608], ["S", "4i", 0.0841, 0, 0.8429], ["S", "4i", 0.2429, 0, 0.2193], ["S", "4i", 0.4158, 0, 0.6529]], "relaxed_in": "r²SCAN", "starting_structure": "a calculated one from the Alexandria database"}, "ground_state": {"method": "r²SCAN", "program": "dft", "energy_above_hull_meV_per_atom": 0, "magnetic_order": "none"}, "notes_on_the_results": {"notes": ["Every transition is moved up by 0.76 eV, which makes the least direct gap 1.47 eV, as in HSE06. The band gap in HSE06 is 1.39 eV, and without phonons nothing is absorbed between the two.", "The transition across r²SCAN's least direct gap, at the zone-boundary point k = (0, 0, 0.5), is forbidden or nearly so: its Kane energy 2|p|²/m is under 0.01 eV. The first transition at that point whose mean Kane energy is 1 eV or more lies 1.23 eV higher.", "Some polarisation reaches 1 per μm at 1.73 eV, and at 1.85 eV all of them do, a spread of 0.12 eV. The first polarisation lies along b and the last at 19° from c, 90° apart.", "Up to 8 eV, the mean ε₂, smoothed, has peaks of 11 at 3.4 eV and 7.4 at 6.6 eV.", "Light of 589 nm lies above the direct gap, so the index there is the real part of a complex one, which we haven't tested and which can change fast with the wavelength. The mean index rises by 0.1309 from 656 to 486 nm, for an Abbe number of 18.8, which doesn't count, since the crystal absorbs at or near those wavelengths.", "Sunlight (AM1.5G) offers 33.1 mA/cm² above the band gap of 1.39 eV, of which a film 500 nm thick on a mirror, with no reflection at its front, absorbs 21.4 by direct transitions. With only the radiative loss of a perfect absorber with that gap, a film's efficiency would be 21.4%. That is as uncertain as the absorption near the edge.", "The shift exceeds the gap that it corrects, so the strength of the absorption near the edge is uncertain."]}, "run_times": {"this_property": ["HSE06 single point with band energies (12 atoms, 80 k-points, bands at 5 k-points): 33 s on 16 vCPUs (AMD EPYC).", "r²SCAN single point with independent-particle optics, 2 runs (12 atoms, 144 k-points): 31 s (1 k-point for the optics, 27 empty bands) and 9.1 min (55 empty bands) on 4 vCPUs (AMD EPYC).", "Together these used 47 vCPU-minutes."]}}